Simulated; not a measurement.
{"formula": "PdCuAg14", "space_group": "Amm2", "property": "orbital make-up of the electronic states", "method": {"name": "r²SCAN, with Löwdin's projections of the states", "program": "our DFT code", "known_error": "In our tests on 61 crystals, our DFT code and VASP agreed within 0.05 eV on a centre and 1 point on a share nine times in ten, but another choice of orbitals often changes a share by 10 to 60% of itself, and typically moves a centre by 0.1 eV, or by 0.3 for an early metal's d and 0.7 for a metal's p."}, "notes": ["Our DFT code projects the states on free atoms' orbitals, made orthogonal by Löwdin's method, and our own script averages over energy, so counts and shares are approximate.", "A shell's centre is the mean energy of the middle 80% of its filled states, over all its element's atoms, and its marks are the means around their 10% and 90% points. Its count includes its share of the bonds, so a formally empty shell has one too.", "Energies are from the Fermi level, and states are counted down to −12 eV. A shell may have gaps between its marks, so its centre is a mean and needn't be a level. Weight in a distant band can pull a mark far out, and the centre too.", "Densities of states are of both spins, and are converged to about 5%, except beside narrow peaks and in dips. Those at the Fermi level are averaged over about 0.1 eV, so beside a steep edge they take in its tail."], "caution": "Some of these results are doubtful; see the notes after them.", "structure": {"cell": {"a": 9.386, "b": 5.739, "c": 9.978}, "sites": [["Pd", "2a", 0, 0, 0], ["Cu", "2a", 0, 0, 0.5002], ["Ag", "2b", 0.5, 0, 0.1678], ["Ag", "2b", 0.5, 0, 0.6671], ["Ag", "4c", 0.2455, 0, 0.336], ["Ag", "4c", 0.2497, 0, 0.8348], ["Ag", "4d", 0, 0.2495, 0.7517], ["Ag", "4e", 0.5, 0.249, 0.4183], ["Ag", "8f", 0.2433, 0.2484, 0.5829]], "relaxed_in": "r²SCAN", "starting_structure": "a calculated one from the Alexandria database"}, "values": {"filled_shells": {"Pd 4d": {"electrons_per_atom": 9.6, "centre_eV": -2.21, "lower_mark_eV": -4.7, "upper_mark_eV": -1.3}, "Cu 3d": {"electrons_per_atom": 9.8, "centre_eV": -2.21, "lower_mark_eV": -3.4, "upper_mark_eV": -1.6}, "Ag 4d": {"electrons_per_atom": 9.9, "centre_eV": -4.73, "lower_mark_eV": -6.1, "upper_mark_eV": -3.3}}, "states_at_the_fermi_level_per_eV_per_atom": 0.3, "mean_states_per_eV_per_atom_in_ranges_from_the_fermi_level": {"−1.5 to 0 eV": 0.3, "−0.3 to 0 eV": 0.29, "0 to 0.3 eV": 0.24, "0 to 1.5 eV": 0.25}, "shares_at_the_fermi_level_percent": {"Ag 4d": 13, "Pd 4d": 6, "Cu 3d": 2, "the rest": 80}, "states_at_the_fermi_level_per_eV_per_atom_of_its_element": {"Pd 4d": 0.26, "Cu 3d": 0.1, "Ag 4d": 0.043}}, "ground_state": {"method": "r²SCAN", "program": "our DFT code", "energy_above_hull_meV_per_atom": 30, "magnetic_order": "none"}, "notes_on_the_results": {"notes": ["Within 1.5 eV of the Fermi level the density of states, per eV and atom and averaged over about 0.1 eV, is highest (0.62) at the lower end of that range. Within 1.5 eV of the Fermi level it is lowest (0.18) at +0.30 eV.", "The rest of the states lies in shells that aren't named, such as most elements' outer s, or in no orbital, as between the atoms. At the Fermi level it is so large that the named shells are a poor description. Most metals' empty p shells aren't projected on, so their neighbours' counts and shares take in part of that weight."]}, "run_times": {"this_property": ["Our DFT code, r²SCAN single point with density of states (16 atoms, 196 k-points, 1,183-point k-mesh for the density of states): 3.3 min on 16 vCPUs (Intel Xeon)."]}}